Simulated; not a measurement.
{"formula": "La3Rh4Ga4", "space_group": "C2/m", "property": "orbital make-up of the electronic states", "method": {"name": "r²SCAN, with Löwdin's projections of the states", "program": "our DFT code", "known_error": "In our tests on 61 crystals, our DFT code and VASP agreed within 0.05 eV on a centre and 1 point on a share nine times in ten, but another choice of orbitals often changes a share by 10 to 60% of itself, and typically moves a centre by 0.1 eV, or by 0.3 for an early metal's d and 0.7 for a metal's p."}, "notes": ["Our DFT code projects the states on free atoms' orbitals, made orthogonal by Löwdin's method, and our own script averages over energy, so counts and shares are approximate.", "A shell's centre is the mean energy of the middle 80% of its filled states, over all its element's atoms, and its marks are the means around their 10% and 90% points. Its count includes its share of the bonds, so a formally empty shell has one too.", "Energies are from the Fermi level, and states are counted down to −12 eV, or −17 for La 5d, Ga 4s and Ga 4p. A shell may have gaps between its marks, so its centre is a mean and needn't be a level. Weight in a distant band can pull a mark far out, and the centre too.", "Densities of states are of both spins, and are converged to about 5%, except beside narrow peaks and in dips. Those at the Fermi level are averaged over about 0.1 eV, so beside a steep edge they take in its tail.", "The rest of the states lies in shells that aren't named, such as most elements' outer s, or in no orbital, as between the atoms. Most metals' empty p shells aren't projected on, so their neighbours' counts and shares take in part of that weight.", "The d shell of La is wide enough to take in part of the neighbours' states, so its weight in the filled states and at the Fermi level can be too high.", "The f shell of La is empty in the free atom, so its count is mixed in from other states, and its weight in the filled states and at the Fermi level depends much on the projection."], "values": {"filled_shells": {"La 5d": {"electrons_per_atom": 1.9, "centre_eV": -2.45, "lower_mark_eV": -6.3, "upper_mark_eV": -0.3}, "La 4f": {"electrons_per_atom": 0.2, "centre_eV": -1.65, "lower_mark_eV": -3.9, "upper_mark_eV": -0.2}, "Rh 4d": {"electrons_per_atom": 8.4, "centre_eV": -2.32, "lower_mark_eV": -3.8, "upper_mark_eV": -1.2}, "Ga 4s": {"electrons_per_atom": 1.2, "centre_eV": -6.68, "lower_mark_eV": -7.8, "upper_mark_eV": -2.8}, "Ga 4p": {"electrons_per_atom": 2.0, "centre_eV": -2.49, "lower_mark_eV": -4.8, "upper_mark_eV": -0.4}}, "states_at_the_fermi_level_per_eV_per_atom": 0.65, "mean_states_per_eV_per_atom_in_ranges_from_the_fermi_level": {"−1.5 to 0 eV": 0.63, "−0.3 to 0 eV": 0.62, "0 to 0.3 eV": 0.66, "0 to 1.5 eV": 0.71}, "shares_at_the_fermi_level_percent": {"Ga 4p": 34, "La 5d": 29, "Rh 4d": 23, "La 4f": 4, "Ga 4s": 3, "the rest": 7}, "states_at_the_fermi_level_per_eV_per_atom_of_its_element": {"La 5d": 0.69, "La 4f": 0.094, "Rh 4d": 0.41, "Ga 4s": 0.046, "Ga 4p": 0.61}}, "structure": {"cell": {"a": 25.068, "b": 4.235, "c": 4.385, "beta": 99.31}, "sites": [["La", "2a", 0, 0, 0], ["La", "4i", 0.1514, 0, 0.6604], ["Rh", "4i", 0.2508, 0, 0.2507], ["Rh", "4i", 0.4017, 0, 0.9086], ["Ga", "4i", 0.2997, 0, 0.7958], ["Ga", "4i", 0.448, 0, 0.4515]], "relaxed_in": "r²SCAN", "starting_structure": "a calculated one from the Alexandria database"}, "ground_state": {"method": "r²SCAN", "program": "our DFT code", "energy_above_hull_meV_per_atom": 45, "magnetic_order": "none"}, "notes_on_the_results": {"notes": ["Within 1.5 eV of the Fermi level the density of states, per eV and atom and averaged over about 0.1 eV, is highest (1.27) at the lower end of that range. Within 1.5 eV of the Fermi level it is lowest (0.37) at −0.60 eV."]}, "run_times": {"this_property": ["Our DFT code, r²SCAN single point with density of states (11 atoms, 648 k-points, 3,840-point k-mesh for the density of states): 3.5 min on 16 vCPUs (Intel Xeon)."]}}